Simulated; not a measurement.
{"formula": "RuIn3", "space_group": "P4_2/mnm", "property": "point defect", "of": {"defect": "Ge on In's site", "site": ["In", "4c", 0, 0.5, 0]}, "method": {"name": "HSE06 supercell at one k-point, with the atoms held where r²SCAN left them after a search in PBEsol, and corrected for its size", "program": "VASP 6.6.1, with our DFT code for the band gap and the permittivities, and pydefect 0.10.1 for the correction", "known_error": "Twenty donors' levels were 0.13 eV from measured ones on average, but the eight deeper than 0.1 eV were 0.3 off and the worst 1.2."}, "notes": ["Charges from +1 to −1 were calculated, in a supercell of 48 atoms whose images lie 9.9 Å apart. There, at one mean-value k-point, away from Γ, VASP relaxed nine defect structures with PBEsol, and then, with r²SCAN, the best at each charge that the defect held. A relaxation stops, often at its first step in the second functional, once it is predicted to gain under 4 meV more in the first or 8 meV in the second, and that gain is counted. One that runs out of steps may have up to 50 meV left. The size correction (after Kumagai and Oba) uses a static permittivity of 35 to 39 by axis. Of two sites it is on the one that is lowest at a charge of +1, by 0.10 eV in PBEsol. Its other charges were started only there, and on another site its levels may differ.", "This method can miss carriers that trap themselves on low-spin Co in its oxides, so it may miss one on Ru here, and a shallow level may in truth be deep.", "A DX centre isn't ruled out, since the search has missed that deep state of charge −1 in other such donors. Only the nearest neighbours are listed, so longer bonds may be left out.", "A shallow level's depth isn't the hybrid's own, since the model takes its mass and permittivity from the study in r²SCAN.", "The remaining notes are on the crystal's structure and ground state.", "In an intermetallic compound, boride, carbide or silicide of a transition metal, the gap in r²SCAN can be too wide as well as too narrow."], "caution": "Some of these results are doubtful; see the notes after them.", "structure": {"cell": {"a": 7.023, "c": 7.298}, "sites": [["Ru", "4f", 0.1561, 0.1561, 0], ["In", "4c", 0, 0.5, 0], ["In", "8j", 0.3449, 0.3449, 0.2636]], "relaxed_in": "r²SCAN", "starting_structure": "a calculated one from the Materials Project"}, "values": {"host_band_gap_eV": 0.56, "stable_charges": [1, 0], "transition_levels": [{"charges": "+1/0", "above_valence_band_eV": 0.56, "below_conduction_band_eV": 0.0, "kind": "shallow donor"}]}, "ground_state": {"method": "r²SCAN", "program": "our DFT code", "energy_above_hull_meV_per_atom": 0, "magnetic_order": "none"}, "notes_on_the_results": {"notes": ["VASP then ran HSE06 on two of the defect's structures and on the perfect cell, with the atoms held. Those are the states that were stable in r²SCAN or might become so, and the hybrid hasn't tested any other charge. The valence-band top is the perfect cell's highest level, moved by r²SCAN's step from its k-point to the true top, and the gap of 0.6 eV is HSE06's by our DFT code.", "As the Fermi level rises through the gap, the defect's charge goes from +1 to 0. (+1/0) is shallow: no deeper state of its electron was found, and a hydrogen-like model with a calculated band mass of 0.74 free-electron masses binds it by under 0.01 eV. No negative state was found to be stable in the gap.", "Counting from the valence-band top, the study from r²SCAN's energies, in the same gap, has (+1/0) shallow, under 0.01 eV from the conduction-band bottom by a hydrogen-like model.", "At a charge of +1, it has 2 Ru at 2.43 Å and 4 In at 3.16 Å, where In had 2 Ru at 2.65 Å and 4 In at 3.17 Å.", "In HSE06 some of the charge is in a band at a charge of 0, so that state is left out.", "These further numbers aren't settled. A state at a charge of 0 isn't counted, since some of the charge is in a band. If it is counted, then by HSE06's own states, at +1 and 0, (+1/0) lies 0.03 eV inside the conduction band. The energy of so spread an electron depends on the cell. At its one k-point, the perfect crystal's lowest empty level lies 0.33 eV above the conduction-band bottom, and the electron gains up to 0.12 eV by exchange with itself."]}, "run_times": {"this_property": ["Our DFT code, r²SCAN single point (16 atoms, 36 k-points): 10 s on 4 vCPUs (AMD EPYC).", "Our DFT code, HSE06 single point with band energies (16 atoms, 54 k-points, bands at 7 k-points): 4.2 min on 16 vCPUs (AMD EPYC).", "Our DFT code, r²SCAN single point with band energies (16 atoms, 54 k-points, bands at 4 k-points): 9 s on 4 vCPUs (AMD EPYC).", "Our DFT code, r²SCAN DFPT Γ-point phonons, permittivity and Born charges with their ground state (16 atoms, 108 k-points, 108-point k-mesh for the density and further k-points of its own for the field's response): 2.0 min on 16 vCPUs (AMD EPYC).", "pydefect, finite-size charge corrections, 9 runs: 2 s each on 4 vCPUs, summing to 18 s.", "Its runs, timed or not, include those on the perfect crystal, and the semilocal search for the defect's structures."]}}